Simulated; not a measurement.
{"formula": "Ag2In2SeS3", "space_group": "C2", "property": "point defect", "of": {"defect": "S on Se's site"}, "method": {"name": "r²SCAN+rVV10 supercell at one k-point, searched from several starting structures in PBEsol, corrected for its size, and set against HSE06's band edges", "program": "VASP 6.6.1, with our DFT code for the band edges and the permittivity, and pydefect 0.10.1 for the correction", "known_error": "This sort of defect wasn't checked systematically, but donors' levels deeper than 0.1 eV were 0.4 eV from measured ones on average, and anion vacancies' 0.6 eV; formation energies were 0.5 eV off for Schottky and Frenkel pairs, nearly all in halides, and a like calculation of neutral oxygen vacancies was 0.8 eV off."}, "notes": ["Charges from +2 to −2 were calculated, in a supercell of 48 atoms whose images lie 10.9 Å apart. There, at one mean-value k-point, away from Γ, VASP relaxed 15 defect structures with PBEsol, and then, with r²SCAN+rVV10, the best at each charge that the defect held. A relaxation stops, often at its first step in the second functional, once it is predicted to gain under 4 meV more in the first or 8 meV in the second, and that gain is counted. One that runs out of steps may have up to 50 meV left. The size correction (after Kumagai and Oba) uses a static permittivity of 9.8 to 10.5 by axis.", "An electron that might trap itself beside it wasn't sought. Only the nearest neighbours are listed, so longer bonds may be left out.", "The remaining notes are on the crystal's structure and ground state.", "r²SCAN+rVV10 puts Cu's and Ag's filled d levels too high, so such a compound's gap is typically 0.6 to 1.1 eV too narrow, and can close."], "caution": "Some of these results are doubtful; see the notes after them.", "structure": {"cell": {"a": 12.827, "b": 5.879, "c": 5.974, "beta": 117.4}, "sites": [["Ag", "4c", 0.1346, 0, 0.8647], ["In", "4c", 0.1251, 0.4866, 0.377], ["Se", "2a", 0, 0.7459, 0], ["S", "2b", 0, 0.2502, 0.5], ["S", "4c", 0.2479, 0.2338, 0.2631]], "relaxed_in": "r²SCAN+rVV10", "starting_structure": "a calculated one from the Open Quantum Materials Database"}, "values": {"stable_charges": null, "transition_levels": null, "formation_energy_with_fermi_level_at_valence_band_top_eV": null, "formation_energy_with_fermi_level_in_mid_gap_eV": null}, "ground_state": {"method": "r²SCAN+rVV10", "program": "our DFT code", "energy_above_hull_meV_per_atom": 7, "magnetic_order": "none"}, "notes_on_the_results": {"notes": ["The band edges are HSE06's, by our DFT code, 1.3 eV apart. Aligned by the mean electrostatic potential, HSE06's valence-band top lies 0.43 eV below r²SCAN+rVV10's, and its conduction-band bottom 0.23 eV above r²SCAN+rVV10's, whose gap is 0.68 eV with the supercell's settings. Unless it is said below, a deep level stays put while those edges move, so its depth changes by that edge's shift.", "The defect's levels aren't settled, since at a charge of +2 the whole cell rearranged. Started from the same rearrangement, the perfect supercell gains nothing that matters in PBEsol, so the rearrangement is the defect's own, and reaches too far for this cell.", "The study goes on without counting those runs of the defect, so none of the numbers below is settled. That leaves no calculated state at a charge of +2, though one there may be stable. It may lie far lower, so any formation energy below may be far too high, and any charge beyond those that were calculated is a guess. The states that are counted give no level in the gap.", "At a charge of 0, it has 2 In at 2.48 Å and 2 Ag at 2.56 Å, where Se had 2 In at 2.58 Å and 2 Ag at 2.67 Å.", "Formation energy, not settled: 0.03 eV with the Fermi level in mid-gap (0.03 eV at the valence-band top and 0.03 eV at the conduction-band bottom), under the conditions of growth that favour the defect most, with chemical potentials, counted from the elements at 0 K, of −0.18 eV for S and −0.05 eV for Se, in equilibrium with solid Ag₂Se from the Materials Project, solid AgIn₅S₈ from the Materials Project and solid AgInSe₂ from the Materials Project. These energies put the crystal 7 meV per atom above its competing phases of other formulas, which is within the functional's error, so it is taken as level with them, which narrows the chemical potentials' range or fixes them.", "At a charge of +2 at least one starting structure didn't settle, or rearranged the whole cell, and is left out.", "These further numbers aren't settled. A state at a charge of +2 isn't counted, since the whole cell rearranged. If it is counted, then by r²SCAN+rVV10's own states, at +2 and 0, the uncounted state at a charge of +2 misses being stable by 1.36 eV."]}, "run_times": {"this_property": ["Our DFT code, r²SCAN single point, 2 runs (8 atoms): 11 s (48 k-points) and 28 s (200 k-points) on 4 vCPUs (AMD EPYC).", "Our DFT code, r²SCAN single point with band energies (8 atoms, 128 k-points, bands at 194 k-points): 14 s on 16 vCPUs (AMD EPYC).", "Our DFT code, r²SCAN single point with band energies, 2 runs (8 atoms): 16 s (128 k-points, bands at 5 k-points) and 19 s (5×5×5 k-mesh, bands at 4 k-points) on 4 vCPUs (AMD EPYC).", "Our DFT code, HSE06 single point with band energies (8 atoms, 75 k-points, bands at 1 k-point): 1.7 min on 16 vCPUs (AMD EPYC).", "Our DFT code, r²SCAN DFPT Γ-point phonons, permittivity and Born charges with their ground state (8 atoms, 200 k-points, further k-points of its own for the field's response): 1.9 min on 16 vCPUs (AMD EPYC).", "pydefect, finite-size charge corrections, 13 runs: 2 to 4 s each on 4 vCPUs (AMD EPYC), summing to 38 s.", "Its runs, timed or not, include those on the perfect crystal, and any on an element, but not those behind its hull of competing phases."]}}